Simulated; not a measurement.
{"formula": "SrCuSb", "space_group": "P6_3/mmc", "property": "point defect", "of": {"defect": "O on Sb's site"}, "method": {"name": "HSE06 supercell at one k-point, with the atoms held where r²SCAN+rVV10 left them after a search in PBEsol, and corrected for its size", "program": "VASP 6.6.1, with our DFT code for the band gap and the permittivities, our DFT code for the step to the valence-band top, and pydefect 0.10.1 for the correction", "known_error": "Twenty donors' levels were 0.13 eV from measured ones on average, but the eight deeper than 0.1 eV were 0.3 off and the worst 1.2; those tests had no host whose gap r²SCAN closes. Any check of this hybrid's levels against measurement, here or in the notes, used r²SCAN's step from the supercell's highest filled level to the valence-band top. None was repeated with the hybrid's own step, which is used here. That step is calculated in our DFT code, and is taken to be the same in VASP."}, "caution": "Some of these results are doubtful; see the notes after them.", "structure": {"cell": {"a": 4.494, "c": 8.806}, "sites": [["Sr", "2a", 0, 0, 0], ["Cu", "2c", "1/3", "2/3", 0.25], ["Sb", "2d", "1/3", "2/3", 0.75]], "relaxed_in": "r²SCAN+rVV10", "starting_structure": "a calculated one from the Materials Project"}, "values": {"host_band_gap_eV": 0.4, "stable_charges": [0, -1], "transition_levels": [{"charges": "0/-1", "above_valence_band_eV": 0.08, "below_conduction_band_eV": 0.32}]}, "ground_state": {"method": "r²SCAN+rVV10", "program": "our DFT code", "energy_above_hull_meV_per_atom": 0, "magnetic_order": "none"}, "notes_on_the_results": {"notes": ["Charges from +1 to −1 were calculated, in a supercell of 48 atoms whose images lie 11.8 Å apart. There, at one mean-value k-point, away from Γ, VASP relaxed 13 defect structures with PBEsol, and then, with r²SCAN+rVV10, the best at each charge that the defect held. A relaxation stops, often at its first step in the second functional, once it is predicted to gain under 4 meV more in the first or 8 meV in the second, and that gain is counted. One that runs out of steps may have up to 50 meV left. The size correction (after Kumagai and Oba) uses a static permittivity of 16.2 to 18.4 by axis. That permittivity may not be converged.", "VASP then ran HSE06 on three of the defect's structures and on the perfect cell, with the atoms held. Those are the states that were stable in r²SCAN or might become so, and the hybrid hasn't tested any other charge. The valence-band top is the perfect cell's highest level, moved by HSE06's own step from its k-point to the true top, and the gap of 0.4 eV is HSE06's by our DFT code. Spin–orbit coupling is left out, and may narrow that gap by up to a few tenths of an eV. The step from the perfect cell's highest filled level to the valence-band top is 0.64 eV, by two HSE06 runs in our DFT code on r²SCAN+rVV10's structures: the perfect supercell at its one k-point, and the crystal's own cell on a k-mesh. Having only one k-point shifts that level, usually downwards through the exact exchange, and counting the step from it cancels that error.", "As the Fermi level rises through the gap, the defect's charge goes from 0 to −1. (0/−1) lies 0.08 eV above the valence-band top and 0.32 eV below the conduction-band bottom. No positive state was found to be stable in the gap (though the crossing (+1/0) lies only 0.16 eV inside the valence band).", "Counting from the valence-band top, the study from r²SCAN+rVV10's energies, in the same gap, has (0/−1) at 0.05 eV.", "At a charge of 0, with one unpaired electron and 53% of the atoms' spin on one O, three Sr and two Cu, it has 1 Cu at 2.10 Å and 3 Sr at 2.33 Å, where Sb had 3 Cu at 2.59 Å and 6 Sr at 3.40 Å (of which 3 Sr are now 4.97 to 5.04 Å away and 3 Cu are now 3.57 to 3.61 Å away), and lies 2.1 Å off the site. At a charge of −1, it has 1 Cu at 2.06 Å and 3 Sr at 2.31 Å, where Sb had 3 Cu at 2.59 Å and 6 Sr at 3.40 Å (of which 3 Sr are now 5.05 to 5.13 Å away and 3 Cu are now 3.59 to 3.65 Å away), and lies 2.2 Å off the site.", "Not every starting structure settled in the search for a distortion that traps a hole at a charge of −1, so a lower state at a charge of 0 may have been missed.", "At a charge of 0 and −1 it has moved so far that it is really an interstitial beside a vacancy. Only the nearest neighbours are listed, so longer bonds may be left out.", "The remaining notes are on the crystal's structure and ground state.", "In r²SCAN+rVV10, a gap as narrow as this crystal's is often half the real one, or less."]}, "run_times": {"this_property": ["Our DFT code, r²SCAN single point, 2 runs (6 atoms): 6 s (75 k-points) and 8 s (405 k-points) on 4 vCPUs (AMD EPYC).", "Our DFT code, r²SCAN single point with band energies, 4 runs (6 atoms, 196 k-points): from 8 s (bands at 12 k-points) to 12 s (bands at 77 k-points) on 4 vCPUs (AMD EPYC), summing to 36 s.", "Our DFT code, HSE06 single point with band energies, 2 runs (6 atoms, 108 k-points): 23 s (bands at 1 k-point) and 45 s (bands at 3 k-points) on 16 vCPUs (AMD EPYC).", "Our DFT code, r²SCAN DFPT Γ-point phonons, permittivity and Born charges with their ground state (6 atoms, 405 k-points, 1,372-point k-mesh for the density and further k-points of its own for the field's response): 2.2 min on 16 vCPUs (AMD EPYC).", "pydefect, finite-size charge corrections, 13 runs: 2 to 3 s each on 4 vCPUs, summing to 30 s.", "Our DFT code, HSE06 single point of the perfect supercell for the step to the valence-band top (48 atoms, 1 k-point): 15 s on 16 vCPUs (Intel Xeon).", "Our DFT code, HSE06 single point with band edges for the step to the valence-band top (6 atoms, 147 k-points): 17 s on 16 vCPUs (Intel Xeon).", "Its runs, timed or not, include those on the perfect crystal, and the semilocal search for the defect's structures."]}}